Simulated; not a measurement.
{"film": "Mo", "face": "Mo(110)", "precursor": "MoO2(acac)2", "co_reactants": ["O2", "H2"], "abbreviations": {"Hacac": "acetylacetone (enol), C5H8O2", "acac": "acetylacetonate, C5H7O2"}, "about": "A calculated cycle of thermal atomic layer deposition (ALD), in growth on one face of the film itself, so it says nothing of nucleation on another material. Its values are calculated, and use a measurement only where they say so. The precursor and the process may never have been tried, and volatility wasn't calculated. * marks an adsorbed species, (g) a gas and (s) a solid. Formulas show which atoms are joined, and no multiple bonds.", "caveat": "In rev-vdW-DF2's tests of this slab with Cl, CO and an adatom, a finer k-mesh than the energies' moved an energy of adsorption by up to 0.03 eV (1.5%), a wider cell (where the site was the same) by 0.02 eV (0.8%), and more held layers by 0.02 eV (0.9%), where the percentages are of those energies' mean size.", "series": ["Thermal ALD on Mo(110) with O2 and then H2, in which the metal's precursor changes", "Thermal ALD on Mo(110) from MoO2(acac)2, in which the co-reactant changes", "Thermal ALD from MoO2(acac)2 and O2 and then H2, in which the film or its face changes"], "conditions": "MoO2(acac)2 at 10 Pa for 2 s, then O2 at 100 Pa for 10 s, then H2 at 100 Pa for 10 s, each followed by 5 s in vacuum.", "method": {"slab": "The slab was cut from the crystal at rev-vdW-DF2's lattice (a = 3.149 Å), and is 6.7 Å thick, with its lowest 50% of atoms held.", "dft": "Plane-wave PAW DFT in our DFT code. Each adsorbed fragment and each step was calculated alone on a slab about 11 to 14 Å wide. Learned potentials proposed poses and paths, and rev-vdW-DF2 gave the structures and the adsorbates' harmonic vibrations. r²SCAN+rVV10, optB88-vdW and RPBE are single points on those. optB88-vdW is close kin to rev-vdW-DF2, so their agreement shows little. RPBE has no dispersion, and can leave a molecule unbound on those structures, which acts as a false barrier to its landing, so its kinetics means little for bulky precursors.", "network": "The steps were listed by rule: the loss of each ligand, the scissions of small fragments, chosen transfers of H and of ligands, and the ways to volatile products. A step outside that list may be faster. A metal complex or silane that any of our cycles doses is taken only in the pose in which it lands, even where a step makes it on the face. Some have a form that is lower by 0.2 to about 2 eV, so such a step can be far too slow. A larger ligand breaks down only by the one or two routes that a rough search with the learned potential PET-MAD found easiest, and takes H in one order. That choice matters: for one Ru precursor, adding other cycles' carbon fragments cut the growth 7 to 600 times, and the precursor's own deposition thousands of times.", "rates": "Harmonic transition-state theory, on the adsorbates' own modes less a saddle's lowest, with those under 50 cm⁻¹ raised to that, and ideal gases with their full entropy. There's no tunnelling, and equivalent paths count once. Diffusion and a molecule's landing in its adsorbed state are assumed to have no barrier. An atom joins or leaves a solid, with no barrier, as a bare adatom. On a flat face a lone one usually lies well above the solid, so the last ligand may leave more easily at a real step or island. A metal atom can also do so with one of the face's O, as at a kink, and in a further run with one halogen. Either can give etching, which may or may not be real. Where DFT's layers of a compound film's own elements, or of Al or Zn, gather into islands, atoms also pass straight between those and the solids, which can speed etching as well as growth, though a step's values are a lone adatom's. Other atoms first have to leave theirs.", "simulation": "Our own mean-field rate equations, with 15 sites a nm² and nothing fitted to measurements, ran from the clean face for up to 100 cycles. Residues can go on building up for thousands, so even a growth that isn't marked as still changing may later fall, or stop. By-products never return, one with a metal, Si or B but no C or H leaves no faster than its vapour pressure in that functional allows (where it isn't also a reactant, and the calculated solids and 100 Pa of O2 can make it up; RPBE's is often many powers of ten above the others', and can give false etching), and the face keeps its structure. In a cycle, residues stay on top and block the face, and a solid that their chemical potentials favour is only noted. The precursor was also run by itself, on the steps that all its cycles on this face share, and once more with its metal's carbides, nitrides, oxides and phosphides free to grow and one atomic layer of the film within reach. Any carbon of its own can also become graphite, with no barrier, in a third such run, and in no other. In those three its own O, and its N except on a nitride, are crowded as its other fragments are. No other solid has a surface of its own, so the model can miss the growth of an oxide that ends a real window. The cycles ended sooner only where they repeated exactly, or were very slow to integrate. Any others are marked as still changing if their deposit varied by over 5% plus 0.005 atoms a nm² in the last 30, unless they swing. A swing's mean can depend on the time steps. Bare foreign adatoms that are under 1e-20 a site name no solid, unless the face also holds islands of them, or bare carbon chains.", "crowding": "A fragment's binding weakens as in DFT's layers of it, or of one with the same two or more atoms other than H, and steeply beyond the densest, which a small cell can make too sharp for a large ligand. Any other, and NH3, is raised by the layer's spreading pressure times its van der Waals footprint, and if it's volatile by at most its binding. Any attraction in DFT's layers is left out, unless single atoms gather into islands. A gas with a calculated vapour pressure counts as volatile above 1e-4 Pa, a sharp switch that can itself start or stop the growth. Only this cycle's own layers lend their curves, so another cycle on this face may crowd the same fragment differently. A molecule that may lie on top of the layer takes almost no room, so one that evaporates slowly can pile up past a layer. A metal complex's saddle is raised as its reactants are, and any other by the mean of its two sides. There are no hydrogen bonds between unlike species, so NH3 and H2O are hindered too much. In 5678 of our rev-vdW-DF2 calculations of a fragment or a saddle in a layer of another, made after this rule was chosen, the mean rise was 0.52 eV, and 0.80 eV by this rule, whose mean error was 0.50 eV (77% of the rises' mean size). 40% of those layers were of O, CO, Cl or F, and 75% on pure metals. A full layer can jam, since a step's products need their whole size in it, which can give a false lack of growth. Growth can be very sensitive to those sizes: making one residue 7% smaller cut one cycle's a hundredfold, and giving fragments that differ only in H their own sizes, in place of one, moved some onsets by over 200 K, in several functionals alike. The model also assumes that H crowds only H, that bare metal atoms crowd only each other, that a co-reactant's own O, N, halogen, Si, B, Al or Zn species crowd only each other (but for O beside a halide or oxide precursor), and that all the rest crowd each other. In DFT's layers those groups do crowd each other. The assumption stands in for a real layer's defects and for reactions on top of it, so the groups' amounts can add up to more than a real face holds. One further run has a single group. Where a layer was calculated in two cells, and its lone fragment binds more strongly in the wider one than in the narrower, that gain is left out, as is any smaller repulsion."}, "checks_against_measurements": ["This model missed our pass mark against published processes (70% of each outcome right, and temperatures within 50 K, better than guessing their median and 75% in order). So did an earlier version, whose cases guided its changes. It ran at its own doses, on flat faces, and is fitted to no case, but wasn't built blind to any. Growth counted, self-limited or not, at any temperature that the paper tried, unless one foreign solid stayed favoured. The figures are rev-vdW-DF2's. Its new cases are too few for a pass. Of 6 processes that grew the metal, it grew it in 3, but all of those are just old cases with one more dose. In 6 that grew an oxide or a nitride, it grew no metal, but nothing else either. For 7 precursors, its temperatures of decomposition were a mean 219 K from the published ones (42% of the absolute temperature; +162 K with its sign), or 120 K (23%; +40 K) if their carbon can become graphite, against 85 K for guessing their median. Many of the published ones are only upper bounds, and one is disputed. On the old cases, which are no test of the changes, it grew the metal in 19 of the 24 that did (RPBE in 4, and rev-vdW-DF2 in 2 if every adsorbate crowds every other), and wrongly in 3 of the 11 that didn't. It was off by 78 K (16%; +58 K) in 18 lowest reported temperatures of growth, against 47 K for guessing, and by 267 K (50%; +255 K) in 8 of decomposition, or 126 K (24%; +37 K) with graphite, against 86 K. Temperatures outside 50 to 650 °C count as those ends, and without graphite 9 of the 15 precursors didn't decompose below 650 °C. Most of the processes that grew the metal burn the ligands of Ru, Rh or Ir, and none confirms the model's growth from a chloride, or of a silicide or an aluminide.", "Every one was too far uphill in every method, so the methods' spread doesn't show this error. VASP repeated three of them in all but RPBE, and was a further 0.05 to 0.36 eV uphill (2% to 13% of the error). In rev-vdW-DF2, 93 differences between them of over 0.3 eV (5.1 on average) were 15% off, and 95% had the right sign. So rev-vdW-DF2 missed our pass mark (0.5 eV and 15%). For 3 that burn two precursors' ligands, the mean absolute error was 5.53 eV (8.9% of the mean size) in rev-vdW-DF2, 4.46 (7.1%) in r²SCAN+rVV10, 5.67 (9.1%) in optB88-vdW and 4.88 (7.8%) in RPBE. So rev-vdW-DF2 missed our pass mark (the same).", "Against 15 barriers of small molecules on Ru, Rh, Ir and NiAl, derived from measurements (three are those of functionals that match molecular beams, one of them RPBE), the mean absolute error was 0.41 eV (46% of the mean size) in rev-vdW-DF2, 0.50 (55%) in r²SCAN+rVV10, 0.35 (39%) in optB88-vdW and 0.16 (18%) in RPBE. On average rev-vdW-DF2 put the 7 from the gas 0.56 eV (77%) too low, the 5 splittings on the surface 0.29 eV (31%) too low and the 3 recombinations 0.28 eV (22%) too high. In rev-vdW-DF2, 29 differences between them of over 0.2 eV (0.87 on average) were 58% off, and 86% had the right sign. So rev-vdW-DF2 missed our pass mark (0.2 eV and 25%, with differences under 50% off and 85% right in sign). RPBE met it. Trends between faces are barely tested. No measured case had a halogen, a precursor or a large ligand, or was on Mo or a silicide.", "Against 9 binding energies of H, O and small molecules on Ru, Rh and Ir, derived from measurements, the mean absolute error was 0.33 eV (29% of the mean size) in rev-vdW-DF2, 0.49 (43%) in r²SCAN+rVV10, 0.33 (29%) in optB88-vdW and 0.29 (25%) in RPBE. In rev-vdW-DF2, all of them were too strong. RPBE's error is mostly that of NH₃ and two alkanes, which it binds too weakly or not at all. In rev-vdW-DF2, 7 differences between them of over 0.2 eV (0.61 on average) were 25% off, and 100% had the right sign. So rev-vdW-DF2 missed our pass mark (0.2 eV and 25%, with differences under 50% off and 85% right in sign). Trends between faces are barely tested. No measured case had a halogen, a precursor or a large ligand, or was on Mo or a compound."], "this_network": {"fragments": 97, "steps": {"with a saddle": 176, "with no saddle on their lowest proposed path": 1, "with an estimated top": 8, "dropped, since a fragment of theirs falls apart by itself": 1}, "layers": 11}, "how_steps_are_given": "Each functional's list is the reaction energy and the barrier (electronic, in eV), and log10 of the rate constant per second at 200, 300 and 400 °C. All are for the bare face, and count from reactants that lie apart, so crowding changes them. A rate is the constant times each reactant's coverage, and a landing's is for one site at its dose's pressure. The bonds and the prefactor are rev-vdW-DF2's, and the prefactor goes with the electronic barrier at 300 °C. The lists of fastest steps rank only scissions, chosen transfers and desorption, and not additions or most other reverse steps, which may be faster.", "cycle": {"simulation": "rev-vdW-DF2's at 600 °C", "outcome": "self-limited growth", "its last cycle's balance for each Mo atom, to two figures, without traces but with side reactions, which an endless supply of gas can make huge": "MoO2(acac)2(g) + 3.1 O2(g) → Mo(s) + 10 CO(g) + 4.8 H2(g) + 2.2 H2O(g)", "route": "One closed route along that cycle's net flows, for one unit of Mo. Others run beside it, so its net reaction needn't be the balance. On balance this route takes up no H2.", "net": {"reaction": "MoO2(acac)2(g) + 2 O2(g) → Mo(s) + 10 CO(g) + 7 H2(g)", "electronic energy, and free energy at 200, 300 and 400 °C with each gas at 1 bar, in eV": {"rev-vdW-DF2": [7.54, -3.99, -5.99, -7.98], "r²SCAN+rVV10": [9.0, -2.54, -4.53, -6.53], "optB88-vdW": [7.14, -4.39, -6.38, -8.38], "RPBE": [5.48, -6.06, -8.05, -10.05]}, "agreement": "The functionals agree on the sign at 300 °C, where they differ by up to 3.52 eV, or 56% of its mean size.", "by_other_methods": {"about": "Enthalpy at 298 K, partly from measurement. The gases and the solid's free atoms are in each method, in Gaussians, with rev-vdW-DF2's vibrations. The atoms condense by their elements' measured enthalpies of sublimation (CRC Handbook, 2000), and a compound forms from its elements in rev-vdW-DF2. It has no spin–orbit coupling, whose lowering of a heavy atom would put deposition further downhill. No rate or simulation uses it. Against the tabulated enthalpies of 12 reductions of gaseous halides and oxides by H₂, the mean absolute error was 0.46 eV (20% of the mean size) in ωB97M-V, 0.55 (23%) in ωB97M(2) and 0.35 (15%) in CCSD(T). So ωB97M-V missed our pass mark (0.5 eV and 15%). On the 26 reactions by which the slabs' methods were checked, the mean absolute error was 0.72 eV (21% of the mean size) in ωB97M-V, 0.85 (25%) in ωB97M(2) and 0.32 (9.4%) in CCSD(T). On the 3 that burn ligands, the mean absolute error was 1.68 eV (2.7% of the mean size) in ωB97M-V, 1.68 (2.7%) in ωB97M(2) and 0.32 (2.1%) in CCSD(T) (on the 1 that gave a value). No scored case had Rh or Ir.", "enthalpy_at_25_°C_eV": {"CCSD(T)": 0.9, "ωB97M-V": 1.21, "ωB97M(2)": 1.88}}}, "doses": [{"dose": "MoO2(acac)2", "sum": "MoO2(acac)2(g) + 4 O* → Mo(s) + 10 CO(g) + 7 H2(g)", "steps": [{"step": "MoO2(acac)2(g) → MoO2(acac)2*", "rev-vdW-DF2": [-6.0, 0.0, 3.7, 3.6, 3.6], "r²SCAN+rVV10": [-6.67, 0.0, 3.7, 3.6, 3.6], "optB88-vdW": [-5.95, 0.0, 3.7, 3.6, 3.6], "RPBE": [-2.74, 0.0, 3.7, 3.6, 3.6]}, {"step": "MoO2(acac)2* → MoO2(CH3C(O)CC(CH3)O)(acac)* + H*", "rev-vdW-DF2": [7.8, 8.7, 9.3], "r²SCAN+rVV10": [-1.36, 0.68, 6.9, 7.9, 8.6], "optB88-vdW": [-0.97, 0.68, 6.9, 7.9, 8.7], "RPBE": [0.07, 0.7, 6.6, 7.7, 8.5], "bonds_at_the_saddle": "C–H 1.57 Å", "log10_prefactor": 13.9}, {"step": "MoO2(CH3C(O)CC(CH3)O)(acac)* → MoO2(acac)* + CH3C(O)CC(CH3)O*", "rev-vdW-DF2": [-0.93, 0.7, 6.0, 7.3, 8.3], "r²SCAN+rVV10": [-0.88, 0.92, 3.7, 5.4, 6.6], "optB88-vdW": [-0.82, 0.63, 6.7, 7.9, 8.8], "RPBE": [-1.14, 0.24, 10.9, 11.4, 11.7], "bonds_at_the_saddle": "Mo–O 3.18 Å", "log10_prefactor": 13.5}, {"step": "MoO2(acac)* → MoO(acac)* + O*", "rev-vdW-DF2": [-0.91, 0.22, 10.4, 10.9, 11.3], "r²SCAN+rVV10": [-0.95, 0.3, 9.6, 10.2, 10.7], "optB88-vdW": [-1.0, 0.12, 11.5, 11.8, 12.0], "RPBE": [-1.32, 0.0, 13.0, 13.1, 13.1], "bonds_at_the_saddle": "Mo–O 2.63 Å", "log10_prefactor": 12.9}, {"step": "MoO(acac)* → MoO* + acac*", "rev-vdW-DF2": [0.57, 0.98, 2.5, 4.3, 5.6], "r²SCAN+rVV10": [0.58, 1.04, 1.8, 3.7, 5.1], "optB88-vdW": [0.51, 0.91, 3.1, 4.8, 6.0], "RPBE": [0.62, 1.09, 1.2, 3.3, 4.7], "bonds_at_the_saddle": "Mo–O 2.86 Å", "log10_prefactor": 12.9}, {"step": "acac* → CH3C(O)CC(CH3)O* + H*", "rev-vdW-DF2": [-0.52, 0.48, 9.3, 10.0, 10.5], "r²SCAN+rVV10": [-0.54, 0.42, 10.0, 10.6, 11.0], "optB88-vdW": [-0.47, 0.6, 8.1, 9.0, 9.6], "RPBE": [-0.58, 0.58, 8.3, 9.2, 9.8], "bonds_at_the_saddle": "C–H 1.56 Å", "log10_prefactor": 14.3}, {"step": "CH3C(O)CC(CH3)O* → CH3C(O)CC(CH2)O* + H*", "times": "2", "rev-vdW-DF2": [0.65, 6.6, 7.6, 8.3], "r²SCAN+rVV10": [-0.31, 0.61, 7.1, 8.0, 8.6], "optB88-vdW": [-0.15, 0.73, 5.9, 7.0, 7.8], "RPBE": [0.01, 0.84, 4.6, 6.0, 6.9], "bonds_at_the_saddle": "C–H 1.45 Å", "log10_prefactor": 13.4}, {"step": "CH3C(O)CC(CH2)O* → CH3C(O)CC(CH)O* + H*", "times": "2", "rev-vdW-DF2": [-0.21, 0.84, 5.2, 6.5, 7.4], "r²SCAN+rVV10": [-0.36, 0.84, 5.3, 6.5, 7.4], "optB88-vdW": [-0.07, 0.99, 3.6, 5.2, 6.3], "RPBE": [0.0, 0.99, 3.6, 5.2, 6.3], "bonds_at_the_saddle": "C–H 1.62 Å", "log10_prefactor": 13.9}, {"step": "CH3C(O)CC(CH)O* → CH2C(O)CC(CH)O* + H*", "times": "2", "rev-vdW-DF2": [0.01, 0.87, 5.1, 6.4, 7.4], "r²SCAN+rVV10": [-0.07, 0.91, 4.7, 6.1, 7.1], "optB88-vdW": [0.07, 0.96, 4.2, 5.7, 6.7], "RPBE": [0.18, 1.0, 3.7, 5.3, 6.4], "bonds_at_the_saddle": "C–H 1.51 Å", "log10_prefactor": 14.1}, {"step": "CH2C(O)CC(CH)O* → CH2C(O)CC(C)O* + H*", "times": "2", "rev-vdW-DF2": [-0.36, 5.1, 6.4, 7.3], "r²SCAN+rVV10": [-0.43, 0.86, 4.4, 5.8, 6.9], "optB88-vdW": [-0.36, 0.82, 4.8, 6.2, 7.1], "RPBE": [-0.34, 0.81, 4.9, 6.3, 7.2], "bonds_at_the_saddle": "C–H 1.52 Å", "log10_prefactor": 13.4}, {"step": "CH2C(O)CC(C)O* → CH2C(C)O* + CCO*", "times": "2", "rev-vdW-DF2": [-0.4, 0.64, 7.0, 8.2, 9.1], "r²SCAN+rVV10": [-0.35, 0.83, 5.0, 6.5, 7.6], "optB88-vdW": [-0.44, 7.6, 8.7, 9.5], "RPBE": [-0.71, 0.3, 10.7, 11.2, 11.7], "bonds_at_the_saddle": "C–C 1.93 Å", "log10_prefactor": 13.8}, {"step": "CH2C(C)O* → CHC(C)O* + H*", "times": "2", "rev-vdW-DF2": [0.09, 1.0, 4.0, 5.5, 6.7], "r²SCAN+rVV10": [0.02, 1.05, 3.5, 5.2, 6.3], "optB88-vdW": [0.2, 1.1, 2.9, 4.6, 5.9], "RPBE": [0.22, 1.14, 2.5, 4.4, 5.6], "bonds_at_the_saddle": "C–H 1.67 Å", "log10_prefactor": 14.4}, {"step": "CHC(C)O* → CCO* + CH*", "times": "2", "rev-vdW-DF2": [-0.78, 0.52, 7.9, 8.9, 9.5], "r²SCAN+rVV10": [-0.86, 0.51, 8.0, 8.9, 9.6], "optB88-vdW": [-0.8, 0.52, 7.9, 8.8, 9.5], "RPBE": [-0.98, 0.49, 8.2, 9.1, 9.7], "bonds_at_the_saddle": "C–C 1.98 Å", "log10_prefactor": 13.4}, {"step": "CCO* → CO* + C*", "times": "4", "rev-vdW-DF2": [-0.3, 0.84, 4.9, 6.4, 7.5], "r²SCAN+rVV10": [-0.37, 0.89, 4.4, 6.1, 7.2], "optB88-vdW": [-0.3, 5.4, 6.9, 7.9], "RPBE": [-0.23, 0.64, 7.0, 8.2, 9.1], "bonds_at_the_saddle": "C–C 1.78 Å", "log10_prefactor": 13.9}, {"step": "MoO* → Mo(s) + O*, as at a kink, with no saddle by assumption", "reaction_energy_eV": {"rev-vdW-DF2": -1.58, "r²SCAN+rVV10": -1.63, "optB88-vdW": -1.51, "RPBE": -1.52}}, {"step": "CH* → C* + H*", "times": "2", "rev-vdW-DF2": [-0.01, 1.11, 2.3, 4.2, 5.5], "r²SCAN+rVV10": [-0.03, 1.18, 1.5, 3.5, 4.9], "optB88-vdW": [0.04, 1.17, 1.6, 3.6, 5.0], "RPBE": [0.16, 1.24, 0.9, 3.0, 4.5], "bonds_at_the_saddle": "C–H 1.53 Å", "log10_prefactor": 13.9}, {"step": "C* + O* → CO*", "times": "6", "rev-vdW-DF2": [1.73, 2.56, -13.8, -9.0, -5.7], "r²SCAN+rVV10": [1.88, 2.79, -16.1, -11.0, -7.4], "optB88-vdW": [1.71, 2.54, -13.5, -8.8, -5.5], "RPBE": [1.4, 2.42, -12.3, -7.8, -4.7], "bonds_at_the_saddle": "C–O 1.88 Å", "log10_prefactor": 13.5}, {"step": "CO* → CO(g)", "times": "10", "rev-vdW-DF2": [1.97, 1.97, -4.7, -1.1, 1.4], "r²SCAN+rVV10": [2.17, 2.17, -6.7, -2.8, -0.1], "optB88-vdW": [1.91, 1.91, -4.0, -0.5, 1.8], "RPBE": [1.45, 1.45, 0.9, 3.5, 5.3], "log10_prefactor": 16.2}, {"step": "2 H* → H2*, with no saddle by assumption", "times": "7", "note": "Many starts of H2* fell apart as they relaxed on the learned potential PET-MAD, so the simulation lets it split and rejoin with no saddle, beside any path that has one. DFT didn't test that.", "reaction_energy_eV": {"rev-vdW-DF2": 1.01, "r²SCAN+rVV10": 1.13, "optB88-vdW": 0.99, "RPBE": 0.95}}, {"step": "H2* → H2(g)", "times": "7", "rev-vdW-DF2": [0.4, 0.4, 10.5, 11.1, 11.6], "r²SCAN+rVV10": [0.49, 0.49, 9.5, 10.3, 10.9], "optB88-vdW": [0.35, 0.35, 11.0, 11.6, 11.9], "RPBE": [0.21, 0.21, 12.6, 12.8, 13.0], "log10_prefactor": 14.7}]}, {"dose": "O2", "sum": "2 O2(g) → 4 O*", "steps": [{"step": "O2(g) → O2*", "times": "2", "rev-vdW-DF2": [-1.65, 0.0, 5.2, 5.1, 5.1], "r²SCAN+rVV10": [-1.42, 0.0, 5.2, 5.1, 5.1], "optB88-vdW": [-1.7, 0.0, 5.2, 5.1, 5.1], "RPBE": [-1.24, 0.0, 5.2, 5.1, 5.1]}, {"step": "O2* → 2 O*, with no saddle by assumption", "times": "2", "note": "Many starts of O2* fell apart as they relaxed on the learned potential PET-MAD, so the simulation lets it split and rejoin with no saddle, beside any path that has one. DFT didn't test that.", "reaction_energy_eV": {"rev-vdW-DF2": -6.85, "r²SCAN+rVV10": -7.38, "optB88-vdW": -6.89, "RPBE": -6.29}}]}]}, "competing_reactions": {"fastest_steps_of_each_reactant_and_ligand": {"MoO2(acac)2*": [{"step": "MoO2(acac)2* → MoO2(acac)* + acac*", "rev-vdW-DF2": [0.04, 12.0, 12.1, 12.2], "r²SCAN+rVV10": [-1.7, 0.09, 11.5, 11.7, 11.8], "optB88-vdW": [-1.32, 0.04, 12.1, 12.2, 12.3], "RPBE": [-0.49, 0.23, 10.1, 10.5, 10.8], "bonds_at_the_saddle": "Mo–O 2.63 Å", "log10_prefactor": 12.5}, {"step": "MoO2(acac)2* → MoO(acac)2* + O*", "rev-vdW-DF2": [10.6, 10.9, 11.2], "r²SCAN+rVV10": [-1.76, 0.24, 10.1, 10.5, 10.8], "optB88-vdW": [-1.47, 0.2, 10.5, 10.8, 11.1], "RPBE": [-0.64, 0.46, 7.7, 8.5, 9.1], "bonds_at_the_saddle": "Mo–O 2.32 Å", "log10_prefactor": 12.6}, {"step": "MoO2(acac)2* → MoO2(CH3C(O)CC(CH3)O)(acac)* + H*", "values": "as above"}, {"step": "MoO2(acac)2* → MoO2(acac)2(g)", "rev-vdW-DF2": [6.0, 6.0, -42.7, -31.5, -23.7], "r²SCAN+rVV10": [6.67, 6.67, -49.8, -37.4, -28.7], "optB88-vdW": [5.95, 5.95, -42.2, -31.1, -23.3], "RPBE": [2.74, 2.74, -8.0, -2.9, 0.7], "log10_prefactor": 21.3}], "O2*": [{"step": "O2* → 2 O*", "rev-vdW-DF2": [-6.85, 0.08, 11.6, 11.7, 11.8], "r²SCAN+rVV10": [-7.38, 0.05, 11.9, 12.0, 12.1], "optB88-vdW": [-6.89, 0.08, 11.6, 11.8, 11.9], "RPBE": [-6.29, 0.14, 11.0, 11.2, 11.4], "bonds_at_the_saddle": "O–O 1.30 Å", "log10_prefactor": 12.4}, {"step": "O2* → O2(g)", "rev-vdW-DF2": [1.65, 1.65, -1.2, 1.7, 3.7], "r²SCAN+rVV10": [1.42, 1.42, 1.2, 3.7, 5.4], "optB88-vdW": [1.7, 1.7, -1.8, 1.2, 3.3], "RPBE": [1.24, 1.24, 3.1, 5.3, 6.8], "log10_prefactor": 16.2}], "H2*": [{"step": "H2* → 2 H*", "rev-vdW-DF2": [-1.01, 0.07, 12.9, 12.9, 13.0], "r²SCAN+rVV10": [-1.13, 0.05, 13.0, 13.1, 13.1], "optB88-vdW": [-0.99, 0.09, 12.7, 12.8, 12.8], "RPBE": [-0.95, 0.07, 12.9, 12.9, 12.9], "bonds_at_the_saddle": "H–H 1.02 Å", "log10_prefactor": 13.5}, {"step": "H2* → H2(g)", "values": "as above"}], "acac*": [{"step": "acac* → CH3CCHC(CH3)O* + O*", "rev-vdW-DF2": [-1.75, 0.35, 10.2, 10.7, 11.1], "r²SCAN+rVV10": [-1.87, 0.32, 10.5, 11.0, 11.3], "optB88-vdW": [-1.69, 0.42, 9.4, 10.1, 10.6], "RPBE": [0.46, 9.0, 9.7, 10.2], "bonds_at_the_saddle": "C–O 1.85 Å", "log10_prefactor": 13.8}, {"step": "acac* → CH3C(O)CC(CH3)O* + H*", "values": "as above"}, {"step": "acac* → CH3C(CH)O* + CH3CO*", "rev-vdW-DF2": [-0.4, 0.47, 8.3, 9.2, 9.8], "r²SCAN+rVV10": [-0.48, 0.45, 8.5, 9.3, 9.8], "optB88-vdW": [-0.31, 0.49, 8.1, 9.0, 9.6], "RPBE": [-0.47, 0.41, 8.9, 9.7, 10.2], "bonds_at_the_saddle": "C–C 1.96 Å", "log10_prefactor": 13.3}]}, "the_precursor_alone": {"about": "One dose and purge of the precursor on the clean face at 400 °C, in rev-vdW-DF2's simulation.", "gases_given_off_less_taken_up_per_nm2": {"H2(g)": 6.5, "MoO2(acac)2(g)": -0.93, "CO(g)": 0.32}, "left_on_each_nm2": {"O*": 5.2, "C2*": 4.1, "C*": 0.69}, "one_of_its_routes": "MoO2(acac)2(g) → Mo(s) + 7 H2(g) + 5 C2* + 6 O*", "steps": [{"step": "MoO2(acac)2(g) → MoO2(acac)2*", "values": "as above"}, {"step": "MoO2(acac)2* → MoO2(acac)* + acac*", "values": "as above"}, {"step": "MoO2(acac)* → MoO(acac)* + O*", "values": "as above"}, {"step": "MoO(acac)* → MoO* + acac*", "values": "as above"}, {"step": "acac* → CH3C(O)CC(CH3)O* + H*", "times": "2", "values": "as above"}, {"step": "CH3C(O)CC(CH3)O* → CH3CCC(CH3)O* + O*", "times": "2", "rev-vdW-DF2": [-1.7, 0.3, 9.8, 10.3, 10.7], "r²SCAN+rVV10": [-1.89, 0.22, 10.7, 11.1, 11.3], "optB88-vdW": [0.32, 9.7, 10.2, 10.6], "RPBE": [-1.64, 0.47, 8.0, 8.9, 9.4], "bonds_at_the_saddle": "C–O 1.88 Å", "log10_prefactor": 13.0}, {"step": "CH3CCC(CH3)O* → CH3CCCCH3* + O*", "times": "2", "rev-vdW-DF2": [-1.42, 0.23, 10.9, 11.2, 11.5], "r²SCAN+rVV10": [-1.5, 0.27, 10.5, 11.0, 11.3], "optB88-vdW": [-1.4, 0.22, 11.0, 11.3, 11.6], "RPBE": [-1.36, 0.24, 10.8, 11.2, 11.5], "bonds_at_the_saddle": "C–O 1.80 Å", "log10_prefactor": 13.3}, {"step": "CH3CCCCH3* → CH3CCCCH2* + H*", "times": "2", "rev-vdW-DF2": [-0.1, 0.6, 7.8, 8.7, 9.3], "r²SCAN+rVV10": [-0.15, 0.62, 7.5, 8.5, 9.1], "optB88-vdW": [-0.08, 0.67, 7.0, 8.0, 8.8], "RPBE": [-0.01, 0.68, 6.9, 8.0, 8.7], "bonds_at_the_saddle": "C–H 1.60 Å", "log10_prefactor": 13.9}, {"step": "CH3CCCCH2* → CH3CCCCH* + H*", "times": "2", "rev-vdW-DF2": [-0.72, 0.41, 9.8, 10.4, 10.7], "r²SCAN+rVV10": [-0.86, 0.34, 10.6, 11.0, 11.2], "optB88-vdW": [-0.63, 0.53, 8.5, 9.3, 9.8], "RPBE": [-0.56, 0.56, 8.2, 9.0, 9.6], "bonds_at_the_saddle": "C–H 1.46 Å", "log10_prefactor": 13.9}, {"step": "CH3CCCCH* → CH2CCCCH* + H*", "times": "2", "rev-vdW-DF2": [0.05, 0.62, 7.6, 8.5, 9.2], "r²SCAN+rVV10": [0.02, 0.64, 7.3, 8.3, 9.0], "optB88-vdW": [0.07, 0.69, 6.9, 7.9, 8.7], "RPBE": [0.15, 0.73, 6.5, 7.6, 8.4], "bonds_at_the_saddle": "C–H 1.58 Å", "log10_prefactor": 14.0}, {"step": "CH2CCCCH* → CHCCCCH* + H*", "times": "2", "rev-vdW-DF2": [-0.5, 0.52, 8.6, 9.3, 9.8], "r²SCAN+rVV10": [-0.64, 0.45, 9.3, 9.9, 10.3], "optB88-vdW": [-0.39, 0.67, 7.0, 8.0, 8.7], "RPBE": [-0.34, 0.69, 6.8, 7.8, 8.5], "bonds_at_the_saddle": "C–H 1.46 Å", "log10_prefactor": 13.8}, {"step": "CHCCCCH* → CHCCC* + CH*", "times": "2", "rev-vdW-DF2": [-0.7, 0.53, 8.0, 9.0, 9.6], "r²SCAN+rVV10": [-0.81, 0.53, 8.1, 9.0, 9.7], "optB88-vdW": [-0.76, 0.51, 8.2, 9.1, 9.7], "RPBE": [-0.75, 0.52, 8.1, 9.0, 9.7], "bonds_at_the_saddle": "C–C 1.97 Å", "log10_prefactor": 13.6}, {"step": "CHCCC* → CHC* + C2*", "times": "2", "rev-vdW-DF2": [-0.93, 0.56, 7.3, 8.3, 9.0], "r²SCAN+rVV10": [-1.02, 0.61, 6.8, 7.9, 8.7], "optB88-vdW": [-0.99, 0.56, 7.4, 8.4, 9.1], "RPBE": [-0.98, 0.57, 7.2, 8.2, 9.0], "bonds_at_the_saddle": "C–C 1.91 Å", "log10_prefactor": 13.3}, {"step": "CHC* → C2* + H*", "times": "2", "rev-vdW-DF2": [-0.15, 1.0, 3.8, 5.5, 6.6], "r²SCAN+rVV10": [-0.21, 1.02, 3.6, 5.3, 6.5], "optB88-vdW": [-0.14, 1.05, 3.3, 5.1, 6.3], "RPBE": [-0.1, 1.05, 3.3, 5.0, 6.3], "bonds_at_the_saddle": "C–H 1.39 Å", "log10_prefactor": 14.3}, {"step": "MoO* → Mo(s) + O*, as at a kink, with no saddle by assumption", "values": "as above"}, {"step": "CH* → C* + H*", "times": "2", "values": "as above"}, {"step": "2 C* → C2*", "rev-vdW-DF2": [-0.13, 1.65, -4.3, -1.3, 0.9], "r²SCAN+rVV10": [-0.1, 1.72, -5.0, -1.9, 0.4], "optB88-vdW": [-0.21, -3.5, -0.6, 1.4], "RPBE": [-0.35, 1.39, -1.5, 1.1, 2.8], "bonds_at_the_saddle": "C–C 2.06 Å", "log10_prefactor": 13.2}, {"step": "2 H* → H2*, with no saddle by assumption", "times": "7", "values": "as above"}, {"step": "H2* → H2(g)", "times": "7", "values": "as above"}]}, "by_thermodynamics": {"about": "Each reactant's most favourable overall reaction by itself or with the film, whatever its rate, among the calculated solids and this network's gases, by rev-vdW-DF2's free energy at 300 °C.", "MoO2(acac)2": {"reaction": "22 Mo(s) + MoO2(acac)2(g) → 10 Mo2C(s) + 3 MoO2(s) + 7 H2(g)", "electronic energy, and free energy at 200, 300 and 400 °C with each gas at 1 bar, in eV": {"rev-vdW-DF2": [-9.83, -14.19, -14.71, -15.26], "r²SCAN+rVV10": [-9.15, -13.51, -14.02, -14.58], "optB88-vdW": [-9.86, -14.22, -14.74, -15.29], "RPBE": [-4.79, -9.15, -9.66, -10.22]}, "agreement": "The functionals agree on the sign at 300 °C, where they differ by up to 5.08 eV, or 38% of its mean size."}, "O2": {"reaction": "Mo(s) + O2(g) → MoO2(s)", "electronic energy, and free energy at 200, 300 and 400 °C with each gas at 1 bar, in eV": {"rev-vdW-DF2": [-6.27, -5.32, -5.13, -4.94], "r²SCAN+rVV10": [-6.48, -5.53, -5.34, -5.15], "optB88-vdW": [-6.56, -5.61, -5.42, -5.23], "RPBE": [-5.19, -4.23, -4.04, -3.86]}, "agreement": "The functionals agree on the sign at 300 °C, where they differ by up to 1.38 eV, or 28% of its mean size."}, "H2": "none"}, "decomposition_in_the_gas": {"method": "Single points in Gaussian bases in our DFT code, on PBE0-D3(BJ) structures, for the single steps that a search with the learned potential OrbMol-v2 found likeliest. Saddles have transition-state theory's rates, and bonds that break without one a ceiling, from rejoining at every collision. The rates are for 10 Pa of the vapour in 100 Pa of N2, and are forward ones alone, so less is lost where the products rejoin. Surfaces, chains and routes of several steps aren't counted, and can be far faster. Against 5 measured rates of silanes' and aluminium alkyls' eliminations at high pressure, the rates were off by a mean factor of 18.1 in ωB97M-V, 19.8 in PBE0-D3(BJ) and 86.0 in r²SCAN-D4. As free-energy barriers, in ωB97M-V, 8 differences between them of over 0.2 eV (0.68 on average) were 29% off, and 100% had the right sign. So ωB97M-V missed our pass mark (tenfold, with differences under 50% off and 85% right in sign). No transition metal's rate was checked, nor the slowing at low pressure. These rates aren't in the simulation.", "MoO2(acac)2": {"fastest_at_400_°C": "MoO2(acac)2 → MoO2(CH3C(O)CHC(CH2)O) + Hacac", "log10 of the calculated channels' forward rate per second at 200, 300 and 400 °C": {"ωB97M-V": [-7.6, -4.1, -1.4], "PBE0-D3(BJ)": [-6.2, -2.9, -0.6], "r²SCAN-D4": [-5.9, -2.7, -0.4], "ωB97M(2)": [-8.1, -4.5, -2.0], "CCSD(T)": [-8.0, -4.4, -1.9]}}, "O2": {"fastest_at_400_°C": "O2 → 2 O", "log10 of a ceiling on the calculated channels' forward rate per second at 200, 300 and 400 °C": {"ωB97M-V": [-48.3, -38.7, -32.0], "PBE0-D3(BJ)": [-49.1, -39.4, -32.5], "r²SCAN-D4": [-51.4, -41.2, -34.1], "ωB97M(2)": [-47.9, -38.4, -31.7], "CCSD(T)": [-45.8, -36.6, -30.2]}}, "H2": {"fastest_at_400_°C": "H2 → 2 H", "log10 of a ceiling on the calculated channels' forward rate per second at 200, 300 and 400 °C": {"ωB97M-V": [-39.8, -31.6, -25.8], "PBE0-D3(BJ)": [-38.0, -30.1, -24.5], "r²SCAN-D4": [-39.4, -31.3, -25.6], "ωB97M(2)": [-39.8, -31.6, -25.8], "CCSD(T)": [-40.2, -31.9, -26.1]}}}}, "simulated_growth": {"about": "Simulated every 25 °C. Growth is the metal's atoms a nm² in the last cycle, and counts from 0.15. It's unlimited, as in chemical vapour deposition, if it's over 30 or if a dose of the precursor by itself still deposits over a quarter as much after 200 to 1,900 s of it, on the shared steps, which lack any traps or routes that this cycle's add. That deposit may then still be changing, by tenfold or more. What one reactant deposits otherwise is named at about that share, and etching is a net loss of the metal. Such rates assume an endless supply of gas. Self-limited growth needn't be saturated, since the cycle may clear the residues that stop a reactant by itself. A window is where growth is self-limited, the metal's share of the deposit is within 9 at.% of the film's, the precursor doesn't go on depositing with its residues, and no foreign solid is named. One is named only if it's favoured at the end of every dose (in unlimited growth, of the precursor's), among the elements and the incomplete set of compounds, nearly all binary, that were calculated. The face also has to hold over one atom a nm² of each of its foreign elements, even if only in whole ligands, so a solid may be favoured within a window too. Of several, the one that gains most for each of its atoms is named, though another may be more stable. All four functionals put every checked deposition from a halide, a carbonyl or RuO4 too far uphill, by about half of its enthalpy's mean size, so a lack of growth, or etching, may be false even where they agree.", "doubt": "The precursor's carbon has no sink in the model's main runs, so any that stays shuts the face, and limits the growth by assumption. A lack of deposition by the precursor alone, or a window's upper end, is therefore no sign that it's stable. In the other limit, if its carbon can also become graphite with no barrier, which may be too easy, the precursor alone first goes on depositing at 625 °C in rev-vdW-DF2. Only bare C atoms and chains become graphite, so any other fragments can jam the face, and delay that by over 100 K. Near or below the simulated amounts of O*, DFT's layers rebuild the face or react, so their saturation is unsure, and a real face may go on reacting.", "rev-vdW-DF2": {"outcomes": {"50 to 425 °C": "no growth of Mo, with solid MoO2 favoured", "450 to 575 °C": "no growth of Mo", "600 to 650 °C": "self-limited growth"}, "°C": [100, 150, 200, 250, 300, 350, 400], "Mo in a cycle": [0, 0, 0, 0, 0, 0, 0], "Mo from the precursor alone, with no sink for its carbon": [0, 0, 0, 0, 0, 0, 0], "C left in broken ligands by its first dose": [5.0, 6.1, 9.4, 9.3, 9.2, 9.0, 9.0], "at_400_°C_where_the_cycles_give_no_growth": {"left_on_each_nm2": {"O*": 14}}}, "r²SCAN+rVV10": {"outcomes": {"50 to 425 °C": "no growth of Mo, with solid MoO2 favoured", "450 to 650 °C": "no growth of Mo"}, "°C": [100, 150, 200, 250, 300, 350, 400], "Mo in a cycle": [0, 0, 0, 0, 0, 0, 0], "Mo from the precursor alone, with no sink for its carbon": [0, 0, 0, 0, 0, 0, 0], "Mo from the precursor alone, if its residues can form solids, and its carbon graphite, with no barrier": [0, 0.014, 0.014, 0, 0, 0, 0], "C left in broken ligands by its first dose": [5.1, 5.8, 9.4, 9.3, 9.3, 9.1, 9.0], "at_400_°C_where_the_cycles_give_no_growth": {"left_on_each_nm2": {"O*": 14}}}, "optB88-vdW": {"outcomes": {"50 to 500 °C": "no growth of Mo, with solid MoO2 favoured", "525 to 575 °C": "no growth of Mo", "600 to 650 °C": "self-limited growth"}, "°C": [100, 150, 200, 250, 300, 350, 400], "Mo in a cycle": [0, 0, 0, 0, 0, 0, 0], "Mo from the precursor alone, with no sink for its carbon": [0, 0, 0, 0, 0, 0, 0], "Mo from the precursor alone, if its residues can form solids, and its carbon graphite, with no barrier": [0, 0.0066, 0, 0, 0, 0], "C left in broken ligands by its first dose": [5.7, 9.7, 9.6, 9.3, 9.1, 8.8, 8.9], "at_400_°C_where_the_cycles_give_no_growth": {"left_on_each_nm2": {"O*": 14}}}, "RPBE": {"outcomes": {"50 to 375 °C": "no growth of Mo, with solid Mo4O11 favoured", "400 to 650 °C": "no growth of Mo"}, "°C": [100, 150, 200, 250, 300, 350, 400], "Mo in a cycle": [0, 0, 0, 0, 0, 0, 0], "Mo from the precursor alone, with no sink for its carbon": [0, 0, 0, 0, 0, 0, 0], "Mo from the precursor alone, if its residues can form solids, and its carbon graphite, with no barrier": [0, 0, 0, 0, 0, 0, 0], "C left in broken ligands by its first dose": [5.4, 7.1, 6.7, 5.6, 4.7, 4.5, 4.4], "at_400_°C_where_the_cycles_give_no_growth": {"left_on_each_nm2": {"O*": 14}}}, "rev-vdW-DF2, if every adsorbate crowds every other": {"50 °C": "no growth of Mo, with solid MoO2 favoured", "75 to 325 °C": "no growth of Mo, with solid C favoured", "350 to 650 °C": "no growth of Mo, with solid MoO2 favoured"}}, "one_simulated_cycle": {"about": "Cycle 3 of rev-vdW-DF2's simulation at 600 °C, on each nm². Only the largest amounts are given.", "doses": [{"dose": "MoO2(acac)2", "gases_given_off_less_taken_up": {"CO(g)": 2.2, "H2(g)": 1.5, "MoO2(acac)2(g)": -0.22}, "left_after_its_purge": {"O*": 13}}, {"dose": "O2", "gases_given_off_less_taken_up": {"O2(g)": -0.67}, "left_after_its_purge": {"O*": 15}}, {"dose": "H2", "gases_given_off_less_taken_up": {"H2(g)": -0.48, "H2O(g)": 0.48}, "left_after_its_purge": {"O*": 14}}]}, "simulated_window_up_to_400_°C": {"rev-vdW-DF2": "none", "r²SCAN+rVV10": "none", "optB88-vdW": "none", "RPBE": "none", "agreement": "No functional has one.", "rev-vdW-DF2, if every adsorbate crowds every other": "none", "solids_within_a_cycle": "At 600 °C rev-vdW-DF2 favours solid MoO2 after O2, by 1.35 eV an atom. The model keeps such atoms on top, for another dose to remove, so a real film may be less pure, or that solid."}}